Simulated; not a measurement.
{"formula": "Ho2Co3Ga9", "space_group": "Cmcm", "property": "Bader charges", "method": {"name": "r²SCAN, with Bader's analysis of the density", "program": "our DFT code", "known_error": "In our tests on ten compounds of lanthanides with 4f in the core, our DFT code's charge on the lanthanide was 0.03 to 0.08 e higher than VASP's, and no other element's differed by more."}, "notes": ["Sites are numbered by element in the order of the structure's list, and are given only where an element's atoms differ by 0.05 e or more.", "A Bader charge is not an oxidation state: in a salt it's usually smaller, and in an alloy it also counts how the atoms share the space.", "Our own script averages the atoms' charges, and gives any maximum of the density on a bond between two like atoms of a non-metal or metalloid to those atoms.", "Electrons between the atoms, as in an electride, count as an atom's unless the density has a maximum there.", "The remaining notes are on the crystal's structure and ground state.", "Ho is calculated as trivalent, with its 4f electrons held in the core, so their moment and levels are left out. Its PAW file is pslibrary's, regenerated with an added f projector that was set by agreement with VASP."], "values": {"mean_charges_e": {"Ho": 1.48, "Co": -0.56, "Ga": -0.14}, "charges_of_unlike_sites_e": {"Ga1": -0.19, "Ga2": -0.05, "Ga3": -0.17, "Ga4": -0.16}, "mean_basin_volumes_Å3": {"Ho": 15.5, "Co": 14.1, "Ga": 15.6}}, "structure": {"cell": {"a": 12.568, "b": 7.28, "c": 9.33}, "sites": [["Ho", "8g", 0.1649, 0.1673, 0.25], ["Co", "4a", 0, 0, 0], ["Co", "8e", 0.329, 0, 0], ["Ga", "4c", 0, 0.8781, 0.25], ["Ga", "8f", 0, 0.335, 0.0594], ["Ga", "8g", 0.1065, 0.5582, 0.25], ["Ga", "16h", 0.1663, 0.1676, 0.5706]], "relaxed_in": "r²SCAN", "starting_structure": "a calculated one from the Materials Project"}, "ground_state": {"method": "r²SCAN", "program": "our DFT code", "energy_above_hull_meV_per_atom": 0, "magnetic_order_without_4f_moments": "none"}, "run_times": {"this_property": ["Our DFT code, r²SCAN single point with Bader charges (28 atoms, 240 k-points): 49 s on 16 vCPUs (AMD EPYC)."]}}